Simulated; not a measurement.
{"material": "amorphous SiO₂/largely crystalline HfO₂ with an oxide layer of 50% La and 50% W, at 10.9×10¹⁴ cations/cm²", "family": "thinner and thicker dipole layers between amorphous silica and largely crystalline hafnia", "design": {"dopant": "W", "codopant": "La", "share": 50, "cations": 12}, "added_cations_1e14_per_cm2": {"La": 5.44, "W": 5.44}, "method": "Learned potentials made this structure. NEP89 quenched the two films, and PET-MAD relaxed them, and then, with every mass set to 25 u, melted the middle of the stack at 5000 K, held it at 3200 K for 4.5 ps, cooled it to 1400 K in 9 ps and then to 100 K, and relaxed it. r²SCAN at 500 eV (PAW, Γ point, dipole correction) then relaxed it for up to 12 steps, towards 0.12 eV/Å. Atoms tagged 0 stayed where the potentials put them, and those tagged 2 moved as one body. The undoped stacks' and crystalline oxides' values were calculated beforehand in the DFT code, with the same PAW files. A threshold shift is the vacuum step of a blank, which is the same stack with a layer of HfO₂, less this stack's. The blank's layer has as many cations as this one. What HSE06 adds to the blank is taken from a blank with eight. No cell was tested for whether bonds still join the silica to the hafnia.", "check_against_measurements": "At this dose the method failed its check. With La, Al and Y, mean shifts from the blank were 0.37 V off, where predicting no shift gives 0.29, though the three came out in the measured order. From the stack with no layer, which wasn't the check's zero, they were 0.20 V off. The measured values were interpolated or scaled from other doses, and the other elements and quantities are unchecked at this one. Measured with La alone, in other stacks: −55 mV for each 10¹⁴/cm² (Suarez-Segovia et al., IEEE Electron Device Letters), and −0.35 V from a cap of unknown dose (Sato et al., VLSI Symposium 2008). No measured shift was compared for W.", "limits": "There is no silicon channel, gate metal or fixed charge, and the layer was put at the interface by hand. The potentials have no explicit long-range electrostatics. PET-MAD's energies favour large dipoles more than r²SCAN's do, so it probably exaggerates differences between layers. The slab's free faces can set its gap. The melt's height is fixed by an assumed volume for each oxide, which the added thickness mostly repeats.", "note": "This is one small glass. Its step scatters from glass to glass by 0.6 to 1.2 V, depending on the layer, so only the mean of many is a prediction. A state's shares are as the DFT code divides it among the atoms, and another division would give other shares.", "zero_of_the_shifts": "The blank only adds HfO₂ to HfO₂, which should shift nothing, yet its vacuum step lies 0.41 ± 0.05 V from that of the stack with no layer, for an unknown cause. So the zero of these shifts is unsure by about that much, and those from the blank were mostly more negative than the measured ones.", "threshold_shift_of_all_cells_V": {"mean": -0.725, "standard_error": 0.071, "cells": 125, "mean_from_the_stack_with_no_layer": -0.318}, "r2SCAN": {"vacuum_step_hafnia_less_silica_eV": -2.003, "slab_gap_eV": 3.071, "highest_filled_state_shares": {"O": 0.95, "Si": 0.0, "Hf": 0.04, "W": 0.0, "La": 0.01}, "lowest_empty_state_shares": {"O": 0.4, "Si": 0.01, "Hf": 0.02, "W": 0.57, "La": 0.0}, "threshold_shift_V": 0.551, "largest_force_left_eV_per_angstrom": 0.12, "dopants": {"La": {"effective_coordination_number": 6.29, "oxygen_bond_angstrom": 2.478, "share_of_its_oxygens_on_Si": 0.13, "share_of_its_oxygens_on_Hf": 0.61}, "W": {"effective_coordination_number": 4.28, "oxygen_bond_angstrom": 1.821, "share_of_its_oxygens_on_Si": 0.24, "share_of_its_oxygens_on_Hf": 0.24}}, "Si_O_Si_bridges": 42, "oxygens_on_one_Si": 12, "O_O_bonds": 0}, "structure_from_the_learned_potentials": {"cell_angstrom": [10.5, 10.5, 32.0], "elements": "O Si O Si O O Si Si O Si O Si O O O O Si O O O O Si Si O O O Si O O O O O Si O O O O Si O O O O Si O O Si Si Si O O O Si O O Si O O O O O O Si Si O O O O O Si Si Si Si O O O O O Hf O Hf O Hf O O O O Hf O O O Hf O O O Hf Hf O O O O O Hf O O O Hf O O O O O Hf Hf Hf Hf Hf Hf O O Hf O O O O Hf Hf O Hf O O Hf O Hf O O O O Hf Hf Hf O O O O O W O La O W O La O La O O W O W O O O O W O O O O O O W O La O O O O La O O La O O", "tags": "110001111000001110101000011001101010100010010100000011001001111111111100121211121111221212211211111221221222122112122122212212122222111122121211111111111111111111111111111111111111111", "positions_angstrom": [[4.27, 10.436, 13.61], [6.916, 2.369, 11.358], [5.775, 4.204, 5.621], [0.482, 7.724, 6.264], [7.397, 4.171, 7.631], [2.693, 3.49, 10.001], [5.692, 10.201, 10.98], [9.183, 3.768, 19.404], [6.413, 3.565, 12.342], [7.151, 4.893, 6.184], [1.87, 5.605, 8.5], [2.647, 4.184, 8.51], [4.549, 8.046, 6.522], [10.038, 4.964, 7.496], [6.868, 2.623, 9.741], [7.514, 5.333, 10.287], [6.455, 6.491, 9.879], [0.224, 9.252, 5.72], [7.485, 7.749, 9.882], [6.677, 8.81, 7.635], [5.888, 1.141, 11.683], [1.114, 0.074, 6.172], [10.056, 5.0, 5.864], [2.691, 8.866, 8.425], [0.391, 0.531, 7.541], [3.105, 5.138, 15.332], [3.544, 1.452, 13.568], [0.072, 7.45, 7.84], [1.223, 1.496, 5.391], [10.125, 6.104, 9.974], [0.774, 2.288, 11.484], [8.544, 4.627, 5.36], [2.762, 9.813, 9.758], [0.797, 4.043, 5.384], [3.188, 1.745, 12.017], [3.434, 2.932, 5.676], [6.853, 10.22, 9.873], [5.918, 7.465, 7.153], [4.088, 4.281, 7.774], [10.306, 6.548, 5.382], [1.751, 9.166, 10.838], [8.363, 1.619, 7.726], [0.286, 5.98, 8.52], [9.499, 3.687, 10.176], [2.669, 10.062, 6.226], [5.278, 3.986, 13.444], [9.507, 0.617, 8.348], [7.537, 9.067, 8.981], [5.611, 6.534, 8.446], [2.092, 7.518, 6.212], [8.942, 9.605, 8.453], [4.738, 3.371, 6.578], [8.452, 2.013, 11.822], [9.831, 1.079, 9.832], [7.131, 2.637, 8.115], [1.788, 3.089, 7.638], [5.701, 9.034, 18.568], [5.706, 2.26, 7.348], [6.842, 6.506, 6.216], [4.59, 2.622, 14.0], [4.297, 9.832, 10.286], [9.768, 2.271, 10.89], [4.154, 6.419, 12.112], [5.322, 6.586, 11.018], [3.721, 2.414, 16.782], [2.34, 0.888, 9.681], [5.883, 9.042, 12.136], [3.258, 7.821, 15.863], [2.235, 2.113, 10.767], [9.072, 5.144, 10.766], [1.808, 2.898, 6.0], [3.081, 8.616, 6.86], [9.182, 4.703, 18.067], [1.977, 8.996, 26.636], [0.595, 7.055, 20.358], [5.477, 8.994, 26.632], [5.421, 7.755, 22.286], [0.333, 7.14, 22.487], [8.896, 7.764, 22.633], [3.728, 2.596, 26.198], [0.75, 1.16, 16.992], [0.32, 0.69, 22.377], [2.147, 10.402, 23.029], [5.521, 3.79, 18.617], [3.73, 4.066, 24.807], [7.229, 4.065, 24.816], [5.874, 4.169, 20.802], [1.986, 6.553, 26.58], [1.38, 2.458, 22.352], [0.227, 4.069, 24.819], [7.227, 2.592, 26.203], [4.176, 4.892, 12.645], [5.354, 10.475, 23.047], [8.977, 6.552, 26.587], [3.859, 8.834, 22.803], [8.267, 8.196, 15.508], [3.887, 3.602, 20.691], [5.992, 5.061, 22.675], [1.367, 5.3, 22.669], [1.981, 3.744, 26.628], [7.231, 1.34, 24.616], [5.146, 7.909, 20.158], [3.736, 6.594, 24.622], [0.22, 1.343, 24.621], [9.156, 2.222, 22.215], [5.48, 5.183, 25.104], [0.225, 9.314, 24.822], [7.23, 6.592, 24.625], [9.017, 5.266, 22.954], [3.726, 9.314, 24.815], [8.975, 3.743, 26.636], [10.402, 3.828, 22.325], [10.438, 0.526, 18.697], [3.729, 7.845, 26.209], [1.827, 8.91, 20.247], [0.227, 7.848, 26.216], [8.977, 5.184, 25.112], [2.292, 7.743, 22.292], [5.479, 1.3, 26.568], [7.228, 7.844, 26.212], [3.726, 1.339, 24.616], [8.958, 10.391, 22.988], [7.23, 9.312, 24.818], [5.479, 6.55, 26.582], [8.62, 9.069, 21.007], [0.226, 2.596, 26.206], [5.936, 2.421, 21.832], [5.478, 10.428, 25.099], [0.229, 6.595, 24.63], [8.975, 8.995, 26.64], [1.976, 10.431, 25.105], [5.475, 3.742, 26.629], [7.223, 6.616, 22.489], [3.676, 1.37, 19.362], [10.133, 8.568, 15.983], [7.257, 10.451, 20.947], [1.976, 1.304, 26.573], [8.976, 10.432, 25.106], [7.309, 1.173, 22.464], [1.98, 5.185, 25.106], [1.039, 0.567, 20.371], [8.974, 1.301, 26.579], [7.787, 4.107, 20.188], [6.118, 1.364, 17.875], [5.033, 6.122, 17.058], [4.282, 6.429, 15.475], [6.048, 7.749, 15.205], [3.664, 1.585, 21.887], [8.582, 6.384, 14.587], [10.159, 5.496, 14.145], [2.3, 1.393, 14.586], [1.525, 3.256, 16.023], [0.218, 9.155, 21.654], [1.749, 9.813, 15.891], [10.077, 8.105, 12.065], [7.808, 9.919, 16.742], [1.278, 8.022, 12.26], [3.777, 9.55, 20.935], [3.921, 2.874, 18.465], [7.231, 9.65, 14.179], [9.322, 5.249, 12.343], [1.672, 9.054, 13.62], [3.201, 7.528, 19.563], [6.164, 10.237, 17.311], [10.388, 3.734, 14.289], [5.098, 10.072, 15.864], [2.441, 3.97, 18.429], [2.732, 6.885, 11.551], [4.463, 7.347, 13.495], [1.06, 6.365, 13.384], [5.559, 9.114, 13.975], [0.301, 5.693, 15.875], [2.551, 5.457, 20.414], [10.43, 4.237, 20.39], [5.106, 5.962, 20.21], [9.382, 2.193, 19.047], [9.313, 9.397, 19.168], [7.054, 4.993, 16.943], [7.323, 7.533, 20.611], [5.779, 4.903, 14.715], [10.212, 7.104, 17.941], [1.303, 9.246, 18.341], [8.048, 7.088, 17.14]]}, "structure_after_r2SCAN": {"cell_angstrom": [10.5, 10.5, 32.0], "elements": "O Si O Si O O Si Si O Si O Si O O O O Si O O O O Si Si O O O Si O O O O O Si O O O O Si O O O O Si O O Si Si Si O O O Si O O Si O O O O O O Si Si O O O O O Si Si Si Si O O O O O Hf O Hf O Hf O O O O Hf O O O Hf O O O Hf Hf O O O O O Hf O O O Hf O O O O O Hf Hf Hf Hf Hf Hf O O Hf O O O O Hf Hf O Hf O O Hf O Hf O O O O Hf Hf Hf O O O O O W O La O W O La O La O O W O W O O O O W O O O O O O W O La O O O O La O O La O O", "tags": "110001111000001110101000011001101010100010010100000011001001111111111100121211121111221212211211111221221222122112122122212212122222111122121211111111111111111111111111111111111111111", "positions_angstrom": [[4.242, 10.42, 13.513], [6.918, 2.376, 11.343], [5.775, 4.204, 5.621], [0.482, 7.724, 6.264], [7.397, 4.171, 7.631], [2.691, 3.509, 9.995], [5.679, 10.224, 10.941], [9.194, 3.751, 19.258], [6.404, 3.594, 12.286], [7.151, 4.893, 6.184], [1.87, 5.605, 8.5], [2.647, 4.184, 8.51], [4.549, 8.046, 6.522], [10.038, 4.964, 7.496], [6.868, 2.624, 9.731], [7.508, 5.324, 10.229], [6.449, 6.491, 9.87], [0.224, 9.252, 5.72], [7.476, 7.753, 9.886], [6.677, 8.81, 7.635], [5.905, 1.143, 11.673], [1.114, 0.074, 6.172], [10.056, 5.0, 5.864], [2.691, 8.866, 8.425], [0.391, 0.531, 7.541], [3.071, 5.148, 15.256], [3.557, 1.442, 13.482], [0.072, 7.45, 7.84], [1.223, 1.496, 5.391], [10.133, 6.099, 9.976], [0.774, 2.303, 11.46], [8.544, 4.627, 5.36], [2.746, 9.844, 9.729], [0.797, 4.043, 5.384], [3.207, 1.745, 11.939], [3.434, 2.932, 5.676], [6.844, 10.234, 9.84], [5.918, 7.465, 7.153], [4.088, 4.281, 7.774], [10.306, 6.548, 5.382], [1.726, 9.19, 10.795], [8.363, 1.619, 7.726], [0.286, 5.98, 8.52], [9.493, 3.679, 10.14], [2.669, 10.062, 6.226], [5.238, 3.994, 13.352], [9.507, 0.617, 8.348], [7.537, 9.067, 8.981], [5.611, 6.534, 8.446], [2.092, 7.518, 6.212], [8.942, 9.605, 8.453], [4.738, 3.371, 6.578], [8.453, 2.038, 11.82], [9.817, 1.07, 9.837], [7.131, 2.637, 8.115], [1.788, 3.089, 7.638], [5.706, 8.971, 18.388], [5.706, 2.26, 7.348], [6.842, 6.506, 6.216], [4.601, 2.611, 13.918], [4.279, 9.884, 10.252], [9.764, 2.274, 10.879], [4.101, 6.403, 12.04], [5.313, 6.561, 10.999], [3.785, 2.395, 16.593], [2.308, 0.912, 9.63], [5.861, 9.029, 12.052], [3.271, 7.838, 15.796], [2.225, 2.124, 10.727], [9.051, 5.134, 10.717], [1.808, 2.898, 6.0], [3.081, 8.616, 6.86], [9.176, 4.675, 17.918], [1.992, 8.966, 26.429], [0.587, 7.02, 20.167], [5.492, 8.964, 26.425], [5.445, 7.715, 22.1], [0.336, 7.1, 22.291], [8.897, 7.721, 22.448], [3.743, 2.566, 25.992], [0.769, 1.174, 16.866], [0.331, 0.647, 22.187], [2.155, 10.358, 22.83], [5.574, 3.764, 18.444], [3.745, 4.036, 24.601], [7.245, 4.035, 24.61], [5.886, 4.124, 20.623], [2.001, 6.523, 26.374], [1.398, 2.412, 22.154], [0.242, 4.039, 24.613], [7.242, 2.562, 25.996], [4.106, 4.866, 12.558], [5.37, 10.434, 22.845], [8.992, 6.522, 26.381], [3.878, 8.778, 22.616], [8.28, 8.209, 15.381], [3.912, 3.542, 20.468], [5.995, 5.015, 22.514], [1.391, 5.261, 22.471], [1.996, 3.715, 26.421], [7.246, 1.31, 24.41], [5.144, 7.856, 19.974], [3.751, 6.564, 24.415], [0.235, 1.313, 24.415], [9.172, 2.183, 22.027], [5.495, 5.153, 24.898], [0.24, 9.284, 24.616], [7.245, 6.562, 24.419], [9.045, 5.225, 22.759], [3.741, 9.284, 24.609], [8.99, 3.713, 26.429], [10.422, 3.775, 22.145], [10.442, 0.516, 18.539], [3.744, 7.815, 26.002], [1.832, 8.866, 20.069], [0.242, 7.818, 26.009], [8.992, 5.154, 24.905], [2.292, 7.716, 22.105], [5.494, 1.27, 26.361], [7.243, 7.814, 26.006], [3.741, 1.309, 24.41], [8.96, 10.347, 22.783], [7.245, 9.282, 24.611], [5.494, 6.52, 26.375], [8.614, 9.027, 20.824], [0.241, 2.566, 25.999], [5.953, 2.378, 21.637], [5.494, 10.398, 24.892], [0.245, 6.565, 24.424], [8.99, 8.965, 26.433], [1.991, 10.401, 24.898], [5.49, 3.712, 26.422], [7.245, 6.548, 22.274], [3.686, 1.314, 19.155], [10.138, 8.551, 15.821], [7.251, 10.403, 20.75], [1.991, 1.274, 26.366], [8.991, 10.402, 24.899], [7.313, 1.128, 22.259], [1.996, 5.155, 24.899], [1.058, 0.531, 20.197], [8.989, 1.271, 26.372], [7.829, 4.121, 20.088], [6.106, 1.328, 17.804], [5.043, 6.108, 16.955], [4.266, 6.426, 15.388], [6.045, 7.73, 15.097], [3.673, 1.51, 21.644], [8.54, 6.316, 14.561], [10.127, 5.463, 14.06], [2.298, 1.392, 14.476], [1.555, 3.244, 15.886], [0.22, 9.115, 21.471], [1.784, 9.826, 15.763], [10.028, 8.125, 11.977], [7.827, 9.948, 16.592], [1.228, 8.005, 12.164], [3.787, 9.494, 20.752], [3.976, 2.834, 18.282], [7.22, 9.641, 14.065], [9.248, 5.243, 12.299], [1.63, 9.01, 13.538], [3.198, 7.482, 19.381], [6.18, 10.223, 17.182], [10.369, 3.702, 14.18], [5.11, 10.08, 15.733], [2.481, 3.918, 18.24], [2.693, 6.867, 11.448], [4.411, 7.332, 13.411], [1.005, 6.337, 13.255], [5.545, 9.098, 13.886], [0.312, 5.665, 15.774], [2.55, 5.394, 20.241], [10.472, 4.201, 20.211], [5.099, 5.914, 20.086], [9.372, 2.17, 18.911], [9.319, 9.396, 19.006], [7.109, 5.037, 16.746], [7.336, 7.491, 20.411], [5.728, 4.939, 14.598], [10.238, 7.089, 17.784], [1.304, 9.226, 18.171], [8.05, 7.138, 17.03]]}, "run_times": ["melt and quench of 2 cells with the learned potential PET-MAD, 64 runs (183 atoms): 2,870 to 6,989 s each on 4 vCPUs (AMD EPYC, Intel Xeon).", "r²SCAN relaxation, 127 runs (183 atoms): 169 to 1,057 s each on 16 vCPUs (AMD EPYC, Intel Xeon).", "HSE06 single point, 3 runs (183 atoms): 567 to 1,254 s each on 16 vCPUs (AMD EPYC, Intel Xeon)."]}